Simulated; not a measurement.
{"formula": "La2ScMg", "space_group": "P4/mmm", "property": "relaxed structure and formation energy", "method": {"name": "r²SCAN", "program": "dft", "known_error": "On alloys and other crystals with few anions or none in our tests, it missed measured formation enthalpies by 0.05 eV per atom and volumes by 1.5% on average. Its competing phases and elements may have used any of our builds. Put on one zero, their energies agreed within 0.13 meV per atom in nine of ten, but about one magnetic run in fifty ended in another state."}, "notes": ["A learned potential took the relaxation's first steps, and DFT finished it. No distortion of lower symmetry was looked for, except any that an order of spins or orbitals brings, so the crystal may be unstable against one.", "The hull is built from a list of measured and predicted phases of these elements, in the same method. Most of those were relaxed by a learned potential and then loosely by DFT, which in a few left the potential's cell as it was.", "In our tests the cohesive energies of 22 transition metals missed by 0.4 eV per atom on average, and a compound carries its elements' errors in proportion.", "The states at the Fermi level are averaged over about 0.1 eV.", "The formation energy is relative to double hcp La, hcp Sc (ferromagnetic in r²SCAN, unlike the real metal; the moments lower that metal by about 40 meV per Sc atom) and hcp Mg.", "Our list of phases has no other structure of this formula, so none was compared."], "structure": {"cell": {"a": 5.709, "c": 3.813}, "sites": [["La", "2e", 0, 0.5, 0.5], ["Sc", "1a", 0, 0, 0], ["Mg", "1c", 0.5, 0.5, 0]], "relaxed_in": "r²SCAN", "before_relaxation": {"source": "a calculated one from the Alexandria database", "space_group": "P4/mmm", "cell": {"a": 5.698, "c": 3.784}, "sites": [["La", "2e", 0, 0.5, 0.5], ["Sc", "1a", 0, 0, 0], ["Mg", "1c", 0.5, 0.5, 0]]}}, "values": {"formation_energy_eV_per_atom": -0.001, "energy_above_hull_meV_per_atom": 68, "cohesive_energy_eV_per_atom": 3.4, "band_gap_eV": 0.0, "states_at_fermi_level_per_eV_per_atom": 1.15, "unenhanced_sommerfeld_coefficient_mJ_per_K2_per_mol_of_atoms": 2.72, "density_g_per_cm3": 4.64, "volume_Å3_per_atom": 31.07, "magnetic_order": "none", "dimensions_of_bonding": 3, "is_polar": false, "nearest_neighbours_Å": {"La–Mg": 3.43, "La–Sc": 3.43}, "neighbours": {"La": "4 Sc at 3.43 Å, 4 Mg at 3.43 Å and 6 La (2 at 3.81 and 4 at 4.04 Å)", "Sc": "8 La at 3.43 Å and 2 Sc at 3.81 Å", "Mg": "8 La at 3.43 Å"}, "shortest_distances_of_other_pairs_Å": {"Mg–Mg": 3.81}, "lowest_mixture_of_other_formulas": [{"formula": "La4Mg", "space_group": "I4/mmm", "share_of_atoms": 0.417, "formation_energy_eV_per_atom": -0.065, "structure_is_from": "the Materials Project"}, {"formula": "LaMg", "space_group": "Pm-3m", "share_of_atoms": 0.333, "formation_energy_eV_per_atom": -0.125, "structure_is_from": "the Materials Project"}, {"formula": "Sc", "share_of_atoms": 0.25}], "energy_above_that_mixture_meV_per_atom": 68}, "notes_on_the_results": {"notes": ["No lower state came from starting with parallel or opposed spins. The first, coarse run had moments, which died in the relaxation."]}, "run_times": {"relaxation_and_ground_state": ["The learned potential PET-MAD, first guess at the structure, which DFT may not use (4 atoms): 16 s on 4 vCPUs (AMD EPYC).", "r²SCAN single point, 16 runs: from 7 s (4 atoms, 350 k-points, light settings) to 43 s (8 atoms, 180 k-points, spin-polarised, light settings) on 4 vCPUs (AMD EPYC), summing to 4.5 min.", "r²SCAN relaxation, 2 runs (4 atoms, 300 k-points, spin-polarised, 5 steps): 23 to 24 s each on 4 vCPUs (AMD EPYC).", "r²SCAN relaxation (4 atoms, 1,764 k-points, 4 steps): 12 s on 16 vCPUs (AMD EPYC).", "r²SCAN single point with band energies (4 atoms, 350 k-points, bands at 165 k-points): 13 s on 4 vCPUs (AMD EPYC).", "Together these used 26 vCPU-minutes."]}}